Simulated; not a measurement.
{"material": "amorphous SiO₂/largely crystalline HfO₂ with an oxide layer of 75% La and 25% Mg", "family": "dipole layers between amorphous silica and largely crystalline hafnia", "design": {"dopant": "La", "codopant": "Mg", "share": 25}, "added_cations_1e14_per_cm2": {"La": 5.44, "Mg": 1.81}, "method": "Learned potentials made this structure. NEP89 quenched the two films, and PET-MAD relaxed them, and then, with every mass set to 25 u, melted the middle of the stack at 5000 K, held it at 3200 K for 4.5 ps, cooled it to 1400 K in 9 ps and then to 100 K, and relaxed it. r²SCAN at 500 eV (PAW, Γ point, dipole correction) then relaxed it for up to 12 steps, towards 0.12 eV/Å. Atoms tagged 0 stayed where the potentials put them, and those tagged 2 moved as one body. The undoped stacks' and crystalline oxides' values were calculated beforehand in the DFT code, with the same PAW files. A threshold shift is the vacuum step of a blank, which is the same stack with a layer of HfO₂, less this stack's.", "check_against_measurements": "This method missed its check: for six elements, differences between mean shifts were 0.32 V off, where 0.25 was allowed and predicting no change gives 0.44. That supports a large change's direction, and not its size. The other quantities are unchecked.", "limits": "There is no silicon channel, gate metal or fixed charge, and the layer was put at the interface by hand. The potentials have no explicit long-range electrostatics. PET-MAD's energies favour large dipoles more than r²SCAN's do, so it probably exaggerates differences between layers. The slab's free faces can set its gap. The melt's height is fixed by an assumed volume for each oxide, which the added thickness mostly repeats.", "note": "This is one small glass. Its step scatters from glass to glass by 0.6 to 1.2 V, depending on the layer, so only the mean of many is a prediction. A state's shares are as the DFT code divides it among the atoms, and another division would give other shares.", "zero_of_the_shifts": "The blank only adds HfO₂ to HfO₂, which should shift nothing, yet its vacuum step lies 0.26 ± 0.05 V from that of the stack with no layer, for an unknown cause. So the zero of these shifts is unsure by about that much, and those from the blank were mostly more negative than the measured ones.", "threshold_shift_of_all_cells_V": {"mean": -0.544, "standard_error": 0.069, "cells": 126, "mean_from_the_stack_with_no_layer": -0.279}, "r2SCAN": {"vacuum_step_hafnia_less_silica_eV": -0.621, "slab_gap_eV": 3.905, "highest_filled_state_shares": {"O": 0.94, "Si": 0.0, "Hf": 0.05, "La": 0.01, "Mg": 0.0}, "lowest_empty_state_shares": {"O": 0.53, "Si": 0.07, "Hf": 0.04, "La": 0.3, "Mg": 0.06}, "threshold_shift_V": -0.972, "largest_force_left_eV_per_angstrom": 0.088, "dopants": {"La": {"effective_coordination_number": 5.22, "oxygen_bond_angstrom": 2.444, "share_of_its_oxygens_on_Si": 0.35, "share_of_its_oxygens_on_Hf": 0.65}, "Mg": {"effective_coordination_number": 3.48, "oxygen_bond_angstrom": 1.967, "share_of_its_oxygens_on_Si": 0.5, "share_of_its_oxygens_on_Hf": 0.5}}, "Si_O_Si_bridges": 44, "oxygens_on_one_Si": 8, "O_O_bonds": 0}, "structure_from_the_learned_potentials": {"cell_angstrom": [10.5, 10.5, 29.0], "elements": "O O O Si O O Si O O Si Si Si O O Si Si O Si O Si O Si Si Si O O Si O Si O O O Si Si O O Si O O Si O O Si O O O O O O O O O O Si O Si Si O O Si O O O O O O O O Si O O O O O O O Hf Hf Hf Hf Hf Hf O Hf O Hf O O O O Hf O Hf O O O Hf O O Hf O O O O O O Hf Hf O O O O Hf Hf O O O O O O O O O O Hf O O O O O Hf Hf Hf Hf O Hf O Hf O O O O O Hf O O La O O O La O O O La O Mg O La Mg O La La", "tags": "1001000010000011101111011111001000101000010000101111001100011000011101012112222121111112122211222211221111112121212121112122212122112222121212211111111111111111111", "positions_angstrom": [[1.226, 9.783, 12.752], [1.394, 6.51, 7.366], [8.62, 4.161, 5.108], [0.441, 6.547, 10.945], [8.257, 10.079, 8.648], [5.277, 7.773, 5.58], [3.845, 8.242, 6.148], [9.301, 0.424, 6.547], [5.018, 9.83, 12.346], [4.896, 7.31, 8.859], [1.675, 0.043, 8.734], [8.517, 4.153, 8.236], [9.757, 8.275, 7.28], [2.667, 0.768, 7.697], [8.243, 9.902, 10.262], [7.131, 2.263, 11.026], [6.291, 2.26, 12.379], [6.628, 7.547, 6.434], [4.272, 5.913, 9.551], [2.891, 2.04, 10.707], [4.251, 1.893, 9.912], [7.462, 5.549, 13.703], [4.367, 3.67, 6.151], [5.652, 8.669, 11.408], [9.744, 9.602, 10.795], [10.228, 5.132, 11.314], [8.691, 4.658, 11.096], [0.072, 7.562, 12.169], [2.022, 5.938, 5.983], [6.277, 7.185, 8.001], [7.232, 8.831, 10.978], [3.202, 4.806, 6.017], [3.911, 0.792, 6.686], [8.727, 9.536, 7.198], [6.506, 2.67, 9.548], [3.847, 7.892, 7.752], [10.287, 9.208, 12.29], [3.892, 2.138, 5.728], [4.679, 3.568, 7.74], [0.535, 7.675, 8.086], [0.061, 2.708, 6.277], [8.547, 3.071, 11.257], [7.195, 4.681, 5.779], [7.486, 8.92, 6.366], [1.434, 8.998, 8.33], [0.747, 5.16, 5.266], [9.285, 9.787, 13.44], [3.81, 9.864, 5.906], [10.488, 7.12, 9.51], [7.696, 0.741, 10.944], [4.897, 8.464, 9.986], [3.978, 5.167, 12.117], [7.202, 4.192, 7.317], [10.064, 4.243, 5.928], [7.684, 5.364, 12.107], [3.252, 5.222, 10.665], [5.148, 2.332, 8.669], [7.341, 6.294, 5.718], [0.371, 0.977, 8.533], [4.672, 6.286, 13.098], [2.126, 0.62, 10.216], [2.702, 7.331, 5.394], [9.688, 4.899, 7.379], [8.979, 2.593, 8.353], [5.714, 4.137, 5.301], [2.025, 6.264, 10.86], [2.585, 3.697, 10.45], [8.282, 4.999, 9.573], [9.943, 1.676, 7.401], [5.793, 5.435, 13.955], [5.21, 1.019, 7.682], [3.662, 7.096, 14.033], [10.019, 0.931, 23.892], [6.993, 1.765, 15.539], [8.227, 1.618, 18.083], [1.27, 3.324, 21.876], [3.022, 4.741, 22.357], [1.27, 2.079, 23.464], [8.276, 7.323, 23.467], [10.048, 5.496, 18.411], [6.522, 4.742, 22.356], [8.214, 2.944, 19.711], [1.306, 4.279, 18.118], [8.065, 8.611, 19.776], [2.865, 6.573, 16.596], [0.667, 10.372, 14.814], [0.108, 8.532, 15.444], [8.281, 8.573, 21.884], [8.197, 4.32, 18.145], [1.272, 5.852, 22.076], [10.023, 9.988, 22.37], [1.273, 8.573, 21.883], [1.452, 3.105, 19.808], [8.24, 9.594, 17.979], [10.026, 8.62, 23.846], [3.021, 8.622, 23.84], [8.271, 2.076, 23.462], [3.019, 3.374, 23.832], [4.774, 4.84, 18.28], [6.683, 5.811, 18.626], [10.02, 3.372, 23.837], [4.77, 0.603, 22.073], [5.4, 2.29, 17.632], [6.413, 9.654, 15.642], [6.582, 9.868, 20.283], [8.584, 6.918, 18.733], [4.781, 9.026, 19.704], [2.861, 5.791, 18.43], [4.773, 5.856, 22.068], [9.962, 9.496, 20.127], [6.519, 3.373, 23.828], [0.99, 6.776, 19.035], [3.019, 9.99, 22.366], [6.597, 0.669, 17.233], [3.026, 6.179, 23.885], [6.563, 6.206, 16.69], [8.273, 0.6, 22.077], [9.983, 4.423, 20.196], [3.103, 2.113, 19.535], [10.292, 1.892, 19.543], [3.021, 0.933, 23.888], [6.226, 7.505, 19.541], [1.269, 0.601, 22.079], [4.768, 3.33, 21.873], [6.521, 9.991, 22.365], [6.594, 4.52, 20.216], [6.523, 6.18, 23.884], [3.401, 7.625, 19.101], [8.277, 3.324, 21.875], [8.274, 5.853, 22.073], [9.937, 0.349, 18.272], [4.868, 3.065, 19.581], [4.77, 2.079, 23.458], [4.774, 7.326, 23.463], [10.022, 6.178, 23.889], [10.023, 4.739, 22.361], [6.486, 2.022, 20.013], [1.273, 7.324, 23.468], [2.933, 4.638, 20.227], [6.524, 8.622, 23.837], [3.017, 9.84, 20.3], [4.772, 8.578, 21.881], [6.519, 0.933, 23.886], [1.484, 8.646, 19.67], [1.0, 4.373, 14.312], [1.121, 9.713, 18.119], [1.261, 6.543, 14.854], [10.377, 0.917, 16.421], [10.037, 5.75, 16.43], [5.037, 9.866, 17.915], [9.88, 3.241, 15.565], [7.967, 4.3, 14.612], [2.838, 1.848, 12.302], [2.715, 10.13, 14.879], [8.389, 7.836, 16.103], [5.57, 7.268, 12.189], [1.481, 2.927, 13.183], [8.062, 6.954, 14.115], [4.138, 8.638, 16.018], [3.104, 10.398, 12.873], [0.268, 1.737, 14.028], [5.999, 3.888, 15.99], [7.046, 0.403, 13.633]]}, "structure_after_r2SCAN": {"cell_angstrom": [10.5, 10.5, 29.0], "elements": "O O O Si O O Si O O Si Si Si O O Si Si O Si O Si O Si Si Si O O Si O Si O O O Si Si O O Si O O Si O O Si O O O O O O O O O O Si O Si Si O O Si O O O O O O O O Si O O O O O O O Hf Hf Hf Hf Hf Hf O Hf O Hf O O O O Hf O Hf O O O Hf O O Hf O O O O O O Hf Hf O O O O Hf Hf O O O O O O O O O O Hf O O O O O Hf Hf Hf Hf O Hf O Hf O O O O O Hf O O La O O O La O O O La O Mg O La Mg O La La", "tags": "1001000010000011101111011111001000101000010000101111001100011000011101012112222121111112122211222211221111112121212121112122212122112222121212211111111111111111111", "positions_angstrom": [[1.356, 9.759, 12.663], [1.394, 6.51, 7.366], [8.62, 4.161, 5.108], [0.468, 6.525, 10.919], [8.257, 10.079, 8.648], [5.277, 7.773, 5.58], [3.845, 8.242, 6.148], [9.301, 0.424, 6.547], [5.149, 9.785, 12.329], [4.896, 7.31, 8.859], [1.675, 0.043, 8.734], [8.517, 4.153, 8.236], [9.757, 8.275, 7.28], [2.667, 0.768, 7.697], [8.316, 9.898, 10.253], [7.164, 2.251, 10.992], [6.324, 2.229, 12.339], [6.628, 7.547, 6.434], [4.285, 5.91, 9.527], [2.915, 2.034, 10.688], [4.275, 1.867, 9.909], [7.495, 5.668, 13.63], [4.367, 3.67, 6.151], [5.74, 8.641, 11.355], [9.831, 9.608, 10.755], [10.258, 5.112, 11.282], [8.711, 4.666, 11.068], [0.135, 7.55, 12.136], [2.022, 5.938, 5.983], [6.277, 7.185, 8.001], [7.316, 8.807, 10.934], [3.202, 4.806, 6.017], [3.911, 0.792, 6.686], [8.727, 9.536, 7.198], [6.523, 2.656, 9.524], [3.847, 7.892, 7.752], [10.401, 9.201, 12.243], [3.892, 2.138, 5.728], [4.679, 3.568, 7.74], [0.535, 7.675, 8.086], [0.061, 2.708, 6.277], [8.563, 3.082, 11.22], [7.195, 4.681, 5.779], [7.486, 8.92, 6.366], [1.434, 8.998, 8.33], [0.747, 5.16, 5.266], [9.408, 9.77, 13.394], [3.81, 9.864, 5.906], [10.487, 7.102, 9.495], [7.78, 0.744, 10.927], [4.933, 8.496, 9.952], [3.985, 5.143, 12.086], [7.202, 4.192, 7.317], [10.064, 4.243, 5.928], [7.722, 5.417, 12.049], [3.269, 5.203, 10.63], [5.148, 2.332, 8.669], [7.341, 6.294, 5.718], [0.371, 0.977, 8.533], [4.725, 6.292, 12.998], [2.133, 0.632, 10.202], [2.702, 7.331, 5.394], [9.688, 4.899, 7.379], [8.979, 2.593, 8.353], [5.714, 4.137, 5.301], [2.049, 6.251, 10.81], [2.604, 3.682, 10.402], [8.289, 5.015, 9.554], [9.943, 1.676, 7.401], [5.833, 5.466, 13.892], [5.21, 1.019, 7.682], [3.74, 7.185, 13.874], [10.285, 1.028, 23.75], [7.319, 1.846, 15.482], [8.482, 1.667, 18.014], [1.536, 3.422, 21.734], [3.288, 4.839, 22.215], [1.536, 2.176, 23.322], [8.541, 7.421, 23.325], [10.312, 5.577, 18.283], [6.788, 4.84, 22.215], [8.472, 3.026, 19.597], [1.564, 4.368, 17.979], [8.316, 8.687, 19.64], [3.135, 6.595, 16.461], [0.843, 10.413, 14.738], [0.333, 8.567, 15.336], [8.547, 8.67, 21.743], [8.461, 4.373, 18.009], [1.537, 5.949, 21.935], [10.288, 10.085, 22.228], [1.539, 8.671, 21.742], [1.709, 3.194, 19.671], [8.494, 9.654, 17.835], [10.291, 8.717, 23.704], [3.287, 8.719, 23.698], [8.537, 2.174, 23.32], [3.285, 3.472, 23.69], [5.044, 4.893, 18.157], [6.964, 5.886, 18.506], [10.286, 3.47, 23.695], [5.036, 0.701, 21.931], [5.641, 2.331, 17.527], [6.596, 9.736, 15.543], [6.845, 9.954, 20.133], [8.844, 6.986, 18.624], [5.04, 9.088, 19.579], [3.119, 5.865, 18.303], [5.039, 5.953, 21.927], [10.221, 9.584, 19.988], [6.784, 3.47, 23.686], [1.254, 6.858, 18.895], [3.285, 10.087, 22.224], [6.854, 0.731, 17.147], [3.292, 6.276, 23.743], [6.792, 6.268, 16.582], [8.539, 0.697, 21.936], [10.248, 4.514, 20.063], [3.355, 2.201, 19.419], [10.568, 1.971, 19.421], [3.286, 1.031, 23.746], [6.492, 7.581, 19.412], [1.535, 0.699, 21.937], [5.034, 3.427, 21.732], [6.786, 10.088, 22.224], [6.862, 4.61, 20.091], [6.788, 6.277, 23.742], [3.663, 7.711, 18.93], [8.543, 3.422, 21.734], [8.539, 5.95, 21.931], [10.194, 0.415, 18.183], [5.117, 3.155, 19.478], [5.035, 2.177, 23.316], [5.04, 7.423, 23.322], [10.288, 6.275, 23.748], [10.288, 4.836, 22.22], [6.737, 2.122, 19.908], [1.539, 7.422, 23.326], [3.203, 4.725, 20.091], [6.79, 8.719, 23.695], [3.281, 9.911, 20.164], [5.038, 8.675, 21.739], [6.784, 1.03, 23.744], [1.751, 8.725, 19.536], [1.15, 4.349, 14.287], [1.391, 9.792, 17.992], [1.468, 6.536, 14.781], [10.624, 0.988, 16.335], [10.212, 5.84, 16.309], [5.275, 9.941, 17.799], [9.947, 3.254, 15.48], [8.086, 4.456, 14.532], [2.919, 1.841, 12.278], [2.88, 10.199, 14.79], [8.614, 7.874, 15.971], [5.635, 7.189, 12.025], [1.556, 2.917, 13.132], [7.986, 7.131, 13.976], [4.346, 8.716, 15.938], [3.242, 10.371, 12.796], [0.295, 1.731, 13.9], [6.152, 3.954, 15.926], [7.217, 0.415, 13.583]]}, "run_times": ["melt and quench of 2 cells with the learned potential PET-MAD, 64 runs (163 atoms): 2,056 to 5,463 s each on 4 vCPUs (AMD EPYC, Intel Xeon).", "r²SCAN relaxation, 126 runs (163 atoms): 130 to 1,142 s each on 16 vCPUs (AMD EPYC, Intel Xeon).", "HSE06 single point, 4 runs (163 atoms): 418 to 1,018 s each on 16 vCPUs (AMD EPYC, Intel Xeon)."]}